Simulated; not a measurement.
{"formula": "AgIO4", "space_group": "I4_1/a", "property": "dielectric response", "method": {"name": "r²SCAN perturbation theory, at 0 K", "program": "dft", "known_error": "In our tests against measurements, in r²SCAN, electronic permittivities over 5, in transition metals' compounds, were typically 16% too high (12 crystals), and static ones under 20 in those compounds were 13% off (10, mostly measured at room temperature)."}, "notes": ["In our tests on crystals that have gaps under 1.5 eV and no Pb or Bi, the electronic permittivity was up to 40% off.", "The indices and the reflectance, at normal incidence, hold well below the gap and above the vibrations, and the polarisability is by Clausius and Mossotti's relation. A single permittivity is a mean over directions, and the single index and the reflectance follow from the mean electronic permittivity. The principal indices are listed lowest first, and the birefringence is their spread.", "Tensors have x along a and y in the plane of a and b, and a Born tensor is that of the atom at its site's listed position, with a row for each direction of the field.", "The listed frequencies are harmonic, at Γ and transverse, with each degenerate set given once. Stability away from Γ wasn't calculated.", "The values leave out spin–orbit coupling.", "The remaining notes are on the crystal's structure and ground state.", "A real form can lie above another if it is made at high pressure or temperature. DFT can also misrank two forms, as r²SCAN puts rutile above anatase, and hcp Co above bcc.", "r²SCAN puts Cu's and Ag's filled d levels too high, so such a compound's gap is typically 0.8 to 1.5 eV too narrow, and can close."], "caution": "Some of these results are doubtful; see the notes after them.", "structure": {"origin_choice": 2, "cell": {"a": 5.359, "c": 11.878}, "sites": [["Ag", "4a", 0, 0.25, 0.125], ["I", "4b", 0, 0.25, 0.625], ["O", "16f", 0.1499, 0.0125, 0.7071]], "relaxed_in": "r²SCAN", "starting_structure": "a calculated one from the Materials Project"}, "values": {"static_permittivity": 10.2, "electronic_permittivity": 5.07, "ionic_permittivity": 5.15, "refractive_index": 2.25, "principal_refractive_indices": [2.242, 2.255, 2.255], "birefringence": 0.013, "reflectance_below_the_gap": 0.148, "electronic_polarisability_Å3_per_formula_unit": 11.7, "static_permittivity_tensor": [[10.2, 0, 0], [0, 10.2, 0], [0, 0, 10.2]], "electronic_permittivity_tensor": [[5.09, 0, 0], [0, 5.09, 0], [0, 0, 5.03]], "born_charges_e": [{"site": "Ag", "mean": 1.31, "tensor": [[1.41, -0.02, 0], [0.02, 1.41, 0], [0, 0, 1.12]]}, {"site": "I", "mean": 3.83, "tensor": [[3.64, 0.25, 0], [-0.25, 3.64, 0], [0, 0, 4.22]]}, {"site": "O", "mean": -1.29, "tensor": [[-1.24, 0.21, -0.37], [0.32, -1.28, 0.21], [-0.38, 0.25, -1.33]]}], "infrared_active_frequencies_cm-1": [81, 88, 131, 193, 271, 327, 764, 779], "permittivity_that_each_adds": [0.44, 2.41, 0.05, 1.14, 0.74, 0.01, 0.13, 0.23], "other_optical_frequencies_cm-1": [65, 71, 114, 116, 151, 188, 212, 258, 267, 307, 326, 343, 724, 725, 777, 796], "highest_polar_longitudinal_frequency_cm-1": 807}, "ground_state": {"method": "r²SCAN", "program": "dft", "energy_above_hull_meV_per_atom": 147, "magnetic_order": "none"}, "notes_on_the_results": {"notes": ["The least direct gap is only 0.75 eV in r²SCAN, whose gaps are usually too narrow, so the electronic permittivity and the figures that grow with it may be too large. In our tests r²SCAN's ε∞ was 7% above measurement in GaAs, but 29% in Cu₂O, whose band edge has d states.", "Of the 5.15 that the ions add to the mean permittivity, 2.41 comes from the vibration at 88 cm⁻¹ (kinetic energy 52% Ag, 33% O and 15% I), 1.14 from that at 193 cm⁻¹ (84% O and 16% I) and 0.74 from that at 271 cm⁻¹ (82% O and 18% I). The lowest vibration that adds 0.1 or more is at 81 cm⁻¹ (64% Ag, 25% I and 11% O), and adds 0.44. The polar vibrations' mean frequency, weighted by what each adds and taken over inverse squares, is 110 cm⁻¹.", "The lowest optical vibration's kinetic energy is 79% Ag and 17% I, and the highest one's 84% O and 16% I.", "The structure's symmetry forbids piezoelectricity.", "The remaining notes are on the crystal's structure and ground state.", "Another structure of this formula, one built by analogy with a form of CuIO₄, in space group Pnma, lies 28 meV per atom below the crystal."]}, "run_times": {"this_property": ["r²SCAN DFPT Γ-point phonons, permittivity and Born charges with their ground state (12 atoms, 245 k-points, further k-points of its own for the field's response): 78 s on 16 vCPUs (Intel Xeon)."]}}